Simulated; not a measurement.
{"formula": "Y3Sc5S8", "space_group": "R-3m", "property": "plasma frequency and Fermi velocity", "method": {"name": "r²SCAN", "program": "The DFT code and BoltzTraP2 26.3.1", "known_error": "In our tests on 28 metals, its plasma frequencies missed the measured ones by 13% in the median and were mostly too high, most of all in the magnets Fe and FeSn, at 1.7 and 2.6 times the measured."}, "notes": ["BoltzTraP2 interpolated the bands from 10425 irreducible k-points. The sums over the Fermi surface are at 300 K, without spin–orbit coupling. The plasma frequency is Drude's, unscreened. All electrons are taken to have one mean free path λ, which isn't calculated. Correlations that make electrons heavier are left out."], "values": {"plasma_frequency_eV": 5.94, "rms_fermi_velocity_1e5_m_per_s": 7.17, "resistivity_times_mean_free_path_1e-16_ohm_m2": 10.5, "lowest_plasma_frequency_eV": 5.91, "highest_plasma_frequency_eV": 6.0, "resistivity_times_mean_free_path_along_best_axis_1e-16_ohm_m2": 10.3, "resistivity_times_mean_free_path_along_worst_axis_1e-16_ohm_m2": 10.5}, "structure": {"cell": {"a": 7.548, "c": 18.46}, "sites": [["Y", "9d", 0.5, 0, 0.5], ["Sc", "3a", 0, 0, 0], ["Sc", "3b", 0, 0, 0.5], ["Sc", "9e", 0.5, 0, 0], ["S", "6c", 0, 0, 0.2555], ["S", "18h", 0.163, 0.837, 0.587]], "relaxed_in": "r²SCAN", "starting_structure": "a calculated one from the Alexandria database"}, "ground_state": {"method": "r²SCAN", "program": "dft", "energy_above_hull_meV_per_atom": 28, "magnetic_order": "none"}, "notes_on_the_results": {"notes": ["The plasma frequency is 5.91 eV in the ab plane and 6.00 along c, with a root mean square of 5.94. On their own k-mesh, these sums have 0.50 states per eV and atom at the Fermi level.", "The resistivity times λ is 10.5 × 10⁻¹⁶ Ω m² in the ab plane and 10.3 along c, with a harmonic mean of 10.5."]}, "run_times": {"this_property": ["r²SCAN single point with band energies, 22 runs (16 atoms, 196 k-points): from 8 s (bands at 32 k-points) to 77 s (bands at 1,303 k-points) on 16 vCPUs, summing to 17 min.", "BoltzTraP2, band interpolation and Boltzmann transport, 5 runs (16 atoms): from 5 s (10 bands, 32 irreducible k-points) to 22 s (10 bands, 1,313 irreducible k-points) on 4 vCPUs (AMD EPYC), summing to 52 s.", "BoltzTraP2, band interpolation and Boltzmann transport, 2 runs (16 atoms, 10 bands): 98 s (3,588 irreducible k-points) and 6.5 min (10,425 irreducible k-points) on 32 vCPUs.", "Together these used 9.0 vCPU-hours."]}}